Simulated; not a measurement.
{"material": "amorphous SiO₂/largely crystalline HfO₂ with an oxide layer of 50% Al and 50% Be, at 3.6×10¹⁴ cations/cm²", "family": "thinner and thicker dipole layers between amorphous silica and largely crystalline hafnia", "design": {"dopant": "Be", "codopant": "Al", "share": 50, "cations": 4}, "added_cations_1e14_per_cm2": {"Al": 1.81, "Be": 1.81}, "method": "Learned potentials made this structure. NEP89 quenched the two films, and PET-MAD relaxed them, and then, with every mass set to 25 u, melted the middle of the stack at 5000 K, held it at 3200 K for 4.5 ps, cooled it to 1400 K in 9 ps and then to 100 K, and relaxed it. r²SCAN at 500 eV (PAW, Γ point, dipole correction) then relaxed it for up to 12 steps, towards 0.12 eV/Å. Atoms tagged 0 stayed where the potentials put them, and those tagged 2 moved as one body. The undoped stacks' and crystalline oxides' values were calculated beforehand in the DFT code, with the same PAW files. A threshold shift is the vacuum step of a blank, which is the same stack with a layer of HfO₂, less this stack's. The blank's layer has as many cations as this one. What HSE06 adds to the blank is taken from a blank with eight. No cell was tested for whether bonds still join the silica to the hafnia.", "check_against_measurements": "At this dose the method failed its check. With La, Al and Y, mean shifts from the blank were 0.165 V off, where predicting no shift gives 0.166, though the three came out in the measured order. From the stack with no layer, which wasn't the check's zero, they were 0.05 V off. The measured values were interpolated or scaled from other doses, and the other elements and quantities are unchecked at this one. Measured with Al alone, in other stacks: +40 mV for each 10¹⁴/cm² (Suarez-Segovia et al., IEEE Electron Device Letters), and +0.12 V for 0.56 nm of its oxide (Zheng et al., IEEE Transactions on Electron Devices, 2022). No measured shift was compared for Be.", "limits": "There is no silicon channel, gate metal or fixed charge, and the layer was put at the interface by hand. The potentials have no explicit long-range electrostatics. PET-MAD's energies favour large dipoles more than r²SCAN's do, so it probably exaggerates differences between layers. The slab's free faces can set its gap. The melt's height is fixed by an assumed volume for each oxide, which the added thickness mostly repeats.", "note": "This is one small glass. Its step scatters from glass to glass by 0.6 to 1.2 V, depending on the layer, so only the mean of many is a prediction. A state's shares are as the DFT code divides it among the atoms, and another division would give other shares.", "zero_of_the_shifts": "The blank only adds HfO₂ to HfO₂, which should shift nothing, yet its vacuum step lies 0.21 ± 0.05 V from that of the stack with no layer, for an unknown cause. So the zero of these shifts is unsure by about that much, and those from the blank were mostly more negative than the measured ones.", "threshold_shift_of_all_cells_V": {"mean": 0.135, "standard_error": 0.071, "cells": 126, "mean_from_the_stack_with_no_layer": 0.341}, "r2SCAN": {"vacuum_step_hafnia_less_silica_eV": -0.341, "slab_gap_eV": 3.973, "highest_filled_state_shares": {"O": 0.94, "Si": 0.01, "Hf": 0.03, "Be": 0.01, "Al": 0.01}, "lowest_empty_state_shares": {"O": 0.66, "Si": 0.33, "Hf": 0.01, "Be": 0.0, "Al": 0.0}, "threshold_shift_V": -0.719, "largest_force_left_eV_per_angstrom": 1.279, "dopants": {"Al": {"effective_coordination_number": 4.0, "oxygen_bond_angstrom": 1.806, "share_of_its_oxygens_on_Si": 0.38, "share_of_its_oxygens_on_Hf": 0.75}, "Be": {"effective_coordination_number": 3.27, "oxygen_bond_angstrom": 1.559, "share_of_its_oxygens_on_Si": 0.71, "share_of_its_oxygens_on_Hf": 0.71}}, "Si_O_Si_bridges": 41, "oxygens_on_one_Si": 13, "O_O_bonds": 0}, "structure_from_the_learned_potentials": {"cell_angstrom": [10.5, 10.5, 27.0], "elements": "O O Si O O O O Si Si O O Si O O O Si O O Si Si Si O O Si O O O Si O O Si Si O O O O O Si Si O O O Si Si O O Si O O Si O O O O O O O O O Si O Si Si O O O O Si Si O O Si Hf O O O Hf Hf O O O Hf O Hf O Hf Hf O O Hf Hf O O O O Hf O O O O Hf Hf O Hf Hf O O O O O O O O O Hf Hf Hf Hf O O O O O Hf O O Hf O O O O Hf O O O Hf Hf O O O Hf O O O Be Al O O Be O Al O O", "tags": "100010111010110001101101111100110011101101010001000101011110010100001000112212121111212222222122211212122112112211121222122111111112122211221221111111111", "positions_angstrom": [[9.42, 2.732, 10.356], [0.514, 7.755, 7.96], [7.578, 5.099, 5.998], [5.448, 2.96, 7.352], [9.827, 0.333, 11.274], [6.96, 9.418, 5.781], [0.165, 9.1, 17.935], [7.872, 2.806, 10.919], [2.654, 0.563, 9.454], [1.35, 4.02, 5.414], [1.879, 0.347, 13.19], [0.034, 3.964, 6.398], [1.224, 1.362, 9.631], [1.682, 8.26, 14.15], [3.249, 5.728, 5.644], [6.077, 6.374, 8.252], [7.47, 6.648, 5.424], [10.009, 6.032, 9.902], [10.178, 1.336, 10.063], [3.808, 7.034, 6.408], [5.675, 4.691, 10.418], [7.037, 3.88, 10.089], [5.039, 7.69, 5.579], [7.574, 8.479, 11.702], [1.085, 2.864, 14.283], [7.702, 9.852, 12.574], [7.546, 9.14, 10.104], [5.402, 6.506, 12.734], [6.71, 7.757, 7.685], [0.316, 5.029, 7.59], [7.395, 0.089, 9.487], [3.067, 1.086, 12.445], [4.504, 6.445, 7.782], [2.979, 3.756, 7.485], [7.568, 3.052, 12.433], [3.233, 0.377, 10.954], [2.261, 5.138, 13.82], [4.164, 3.02, 8.309], [1.755, 3.766, 13.103], [8.932, 1.325, 13.725], [4.05, 3.232, 5.161], [1.822, 5.993, 9.676], [5.555, 2.891, 5.746], [9.16, 0.073, 12.808], [9.461, 0.794, 8.592], [3.743, 1.508, 8.718], [9.966, 0.881, 7.062], [7.284, 1.306, 10.462], [0.534, 10.145, 6.75], [2.902, 4.169, 5.894], [2.411, 9.718, 8.489], [6.017, 6.159, 9.801], [6.595, 4.036, 5.234], [5.289, 5.077, 11.915], [0.008, 2.388, 6.786], [3.985, 2.183, 15.648], [6.213, 7.7, 11.954], [0.887, 4.301, 11.76], [0.918, 6.797, 12.22], [0.559, 6.25, 8.6], [9.084, 4.483, 5.832], [4.992, 1.247, 14.75], [1.488, 8.949, 7.404], [4.502, 3.882, 9.638], [8.576, 0.774, 6.252], [6.12, 1.372, 5.571], [6.996, 5.216, 7.533], [7.029, 0.372, 6.507], [0.761, 5.722, 10.965], [2.605, 8.134, 6.518], [6.599, 0.377, 8.131], [6.583, 7.89, 6.06], [1.682, 1.945, 15.937], [2.873, 9.098, 18.127], [6.535, 5.601, 21.831], [1.616, 0.353, 20.025], [4.123, 3.582, 17.555], [2.727, 9.1, 20.307], [8.319, 3.882, 16.144], [9.393, 3.852, 19.826], [5.37, 9.243, 18.042], [9.946, 7.319, 13.769], [8.163, 9.074, 18.189], [9.556, 3.994, 17.729], [4.093, 2.103, 21.795], [1.478, 8.989, 16.378], [0.141, 0.35, 21.412], [4.146, 0.354, 19.831], [9.342, 2.103, 21.786], [2.73, 2.103, 20.316], [7.977, 5.6, 20.303], [9.34, 5.606, 21.782], [6.536, 9.096, 21.831], [2.395, 3.947, 16.483], [1.284, 2.101, 21.839], [5.392, 0.348, 21.416], [4.144, 3.85, 19.832], [2.612, 7.16, 16.415], [2.733, 0.095, 16.099], [6.862, 3.849, 20.024], [4.168, 7.475, 17.743], [5.39, 7.348, 21.409], [8.853, 5.904, 14.467], [5.391, 3.849, 21.417], [7.979, 2.1, 20.309], [8.273, 5.688, 18.097], [3.299, 5.55, 18.19], [1.613, 3.851, 20.026], [5.472, 1.934, 17.867], [10.474, 7.666, 15.825], [9.391, 7.35, 19.82], [6.863, 0.35, 20.022], [0.338, 5.609, 17.556], [5.351, 10.461, 15.74], [6.996, 2.413, 16.648], [0.138, 3.851, 21.414], [6.788, 9.142, 16.66], [2.727, 5.603, 20.309], [1.283, 5.604, 21.833], [9.395, 0.355, 19.824], [6.11, 6.085, 14.112], [4.141, 7.348, 19.825], [6.536, 2.097, 21.835], [4.117, 0.348, 17.597], [0.202, 2.343, 17.347], [0.318, 0.253, 15.999], [9.584, 0.434, 17.591], [2.886, 1.962, 18.142], [6.443, 2.044, 14.651], [5.822, 4.24, 16.66], [10.13, 9.45, 13.472], [0.138, 7.35, 21.406], [7.898, 0.437, 16.458], [1.61, 7.351, 20.014], [4.093, 9.099, 21.781], [7.977, 9.1, 20.301], [7.184, 5.768, 15.688], [5.686, 7.184, 16.563], [6.861, 7.35, 20.014], [1.285, 9.098, 21.831], [9.454, 7.412, 17.588], [9.342, 9.102, 21.777], [4.091, 5.604, 21.787], [2.816, 2.704, 12.388], [1.187, 9.586, 13.51], [1.969, 5.58, 16.906], [8.018, 7.649, 16.104], [8.807, 7.568, 12.108], [7.683, 2.166, 13.623], [4.466, 0.868, 13.281], [2.394, 6.827, 13.36], [8.312, 2.226, 18.221], [3.96, 7.162, 12.866]]}, "structure_after_r2SCAN": {"cell_angstrom": [10.5, 10.5, 27.0], "elements": "O O Si O O O O Si Si O O Si O O O Si O O Si Si Si O O Si O O O Si O O Si Si O O O O O Si Si O O O Si Si O O Si O O Si O O O O O O O O O Si O Si Si O O O O Si Si O O Si Hf O O O Hf Hf O O O Hf O Hf O Hf Hf O O Hf Hf O O O O Hf O O O O Hf Hf O Hf Hf O O O O O O O O O Hf Hf Hf Hf O O O O O Hf O O Hf O O O O Hf O O O Hf Hf O O O Hf O O O Be Al O O Be O Al O O", "tags": "100010111010110001101101111100110011101101010001000101011110010100001000112212121111212222222122211212122112112211121222122111111112122211221221111111111", "positions_angstrom": [[9.568, 2.825, 10.219], [0.514, 7.755, 7.96], [7.578, 5.099, 5.998], [5.448, 2.96, 7.352], [10.046, 0.307, 11.1], [6.96, 9.418, 5.781], [0.696, 8.83, 17.502], [8.022, 2.894, 10.785], [2.629, 0.584, 9.406], [1.35, 4.02, 5.414], [2.162, 0.688, 13.458], [0.034, 3.964, 6.398], [1.254, 1.468, 9.384], [2.182, 8.572, 13.889], [3.249, 5.728, 5.644], [6.077, 6.374, 8.252], [7.47, 6.648, 5.424], [10.133, 5.993, 9.963], [10.28, 1.413, 9.982], [3.808, 7.034, 6.408], [5.755, 4.644, 10.362], [7.096, 3.854, 9.922], [5.039, 7.69, 5.579], [7.736, 8.514, 11.562], [1.213, 2.955, 14.207], [7.916, 9.866, 12.474], [7.716, 9.21, 9.998], [5.662, 6.458, 12.624], [6.71, 7.757, 7.685], [0.316, 5.029, 7.59], [7.571, 0.167, 9.396], [3.254, 1.211, 12.39], [4.504, 6.445, 7.782], [2.979, 3.756, 7.485], [7.831, 3.225, 12.286], [3.027, 0.431, 10.959], [2.348, 5.252, 13.987], [4.164, 3.02, 8.309], [1.952, 3.863, 13.115], [9.33, 1.394, 13.416], [4.05, 3.232, 5.161], [1.919, 6.049, 9.563], [5.555, 2.891, 5.746], [9.412, 0.038, 12.638], [9.461, 0.794, 8.592], [3.743, 1.508, 8.718], [9.966, 0.881, 7.062], [7.477, 1.359, 10.41], [0.534, 10.145, 6.75], [2.902, 4.169, 5.894], [2.411, 9.718, 8.489], [6.038, 6.142, 9.791], [6.595, 4.036, 5.234], [5.479, 4.987, 11.88], [0.008, 2.388, 6.786], [4.492, 1.917, 15.276], [6.381, 7.717, 11.828], [1.19, 4.364, 11.721], [1.172, 6.843, 12.165], [0.559, 6.25, 8.6], [9.084, 4.483, 5.832], [5.458, 1.019, 14.312], [1.488, 8.949, 7.404], [4.528, 3.868, 9.636], [8.576, 0.774, 6.252], [6.12, 1.372, 5.571], [6.996, 5.216, 7.533], [7.029, 0.372, 6.507], [0.984, 5.773, 10.934], [2.605, 8.134, 6.518], [6.599, 0.377, 8.131], [6.583, 7.89, 6.06], [2.208, 1.716, 15.481], [3.471, 8.77, 17.689], [7.089, 5.327, 21.318], [2.17, 0.079, 19.512], [4.643, 3.347, 17.086], [3.281, 8.826, 19.794], [8.868, 3.561, 15.687], [9.947, 3.578, 19.314], [5.922, 9.003, 17.52], [10.023, 7.237, 13.609], [8.698, 8.761, 17.653], [10.182, 3.694, 17.2], [4.646, 1.829, 21.283], [2.108, 8.729, 16.061], [0.694, 0.076, 20.9], [4.7, 0.08, 19.318], [9.895, 1.829, 21.274], [3.284, 1.829, 19.803], [8.531, 5.327, 19.791], [9.894, 5.332, 21.27], [7.09, 8.822, 21.319], [2.956, 3.642, 16.0], [1.838, 1.827, 21.326], [5.945, 0.074, 20.903], [4.697, 3.576, 19.319], [3.301, 6.954, 15.796], [3.224, -0.117, 15.822], [7.416, 3.575, 19.512], [4.763, 7.174, 17.263], [5.944, 7.074, 20.897], [9.26, 5.533, 13.995], [5.945, 3.575, 20.904], [8.532, 1.826, 19.796], [8.839, 5.443, 17.51], [3.814, 5.307, 17.607], [2.167, 3.577, 19.513], [6.024, 1.691, 17.433], [11.168, 7.276, 15.399], [9.944, 7.076, 19.307], [7.417, 0.076, 19.509], [0.94, 5.28, 16.986], [5.848, 10.189, 15.216], [7.539, 2.127, 16.217], [0.692, 3.577, 20.902], [7.328, 8.906, 16.135], [3.281, 5.329, 19.797], [1.836, 5.33, 21.32], [9.948, 0.081, 19.312], [6.514, 6.073, 13.91], [4.695, 7.074, 19.313], [7.089, 1.823, 21.323], [4.689, 0.119, 17.162], [0.754, 1.97, 16.929], [0.812, -0.108, 15.467], [10.118, 0.14, 17.111], [3.441, 1.74, 17.7], [6.872, 1.84, 14.252], [6.369, 3.978, 16.197], [10.376, 9.433, 13.282], [0.692, 7.076, 20.894], [8.428, 0.172, 15.972], [2.164, 7.077, 19.502], [4.647, 8.825, 21.269], [8.531, 8.826, 19.789], [7.702, 5.455, 15.342], [6.494, 6.874, 16.387], [7.415, 7.076, 19.501], [1.838, 8.824, 21.319], [10.034, 7.136, 17.093], [9.896, 8.828, 21.264], [4.645, 5.33, 21.274], [3.12, 2.856, 12.43], [1.302, 9.898, 13.791], [2.495, 5.336, 16.06], [8.695, 7.544, 15.379], [8.972, 7.579, 11.902], [8.097, 2.235, 13.358], [4.769, 0.812, 12.868], [2.616, 6.959, 13.356], [8.878, 1.928, 17.735], [4.198, 7.024, 12.79]]}, "run_times": ["melt and quench of 2 cells with the learned potential PET-MAD, 64 runs (153 atoms): 2,022 to 5,559 s each on 4 vCPUs (AMD EPYC, Intel Xeon).", "r²SCAN relaxation, 128 runs (153 atoms): 87 to 717 s each on 16 vCPUs (AMD EPYC, Intel Xeon).", "HSE06 single point, 4 runs (153 atoms): 352 to 826 s each on 16 vCPUs (AMD EPYC, Intel Xeon)."]}